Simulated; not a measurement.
{"formula": "LiMgAs", "space_group": "F-43m", "property": "infrared spectrum", "method": {"name": "r²SCAN, from the harmonic vibrations at Γ and the Born charges", "program": "dft", "known_error": "In our tests of r²SCAN on 200 measured infrared and Raman lines of 41 crystals, half of the frequencies were within 1.6% and nine in ten within 7%, soft ones worst, but no intensity was compared with a measurement."}, "notes": ["By symmetry, the optical modes are 2T2, seen in both Raman and infrared spectra.", "Only a few kinds of bond are examined in naming a mode's motion, so it may also stretch others.", "The lines are at their harmonic, transverse frequencies. Stability away from Γ wasn't calculated. Intensities are areas, averaged over directions and for a mole of the formula as it's written. A relative one has the largest as 100. Only the main shares of the kinetic energy are given.", "The remaining notes are on the crystal's structure and ground state.", "The gap in r²SCAN is typically 20 to 30% too narrow, by our tests."], "values": {"infrared_active_lines": 2, "strongest_line_cm-1": 250, "its_intensity_km_per_mol": 909, "total_intensity_km_per_mol": 1017, "highest_polar_longitudinal_frequency_cm-1": 347, "lines": [{"frequency_cm-1": 250, "symmetry": "T2", "relative_intensity": 100, "raman_active": true, "kinetic_energy": "Mg 62%, As 29%", "motion": "stretches Mg–As"}, {"frequency_cm-1": 327, "symmetry": "T2", "relative_intensity": 12, "raman_active": true, "kinetic_energy": "Li 84%, Mg 15%", "motion": "stretches Li–As"}]}, "structure": {"cell": {"a": 6.164}, "sites": [["Li", "4a", 0, 0, 0], ["Mg", "4b", 0.5, 0.5, 0.5], ["As", "4c", 0.25, 0.25, 0.25]], "relaxed_in": "r²SCAN", "starting_structure": "a calculated one from the Materials Project"}, "ground_state": {"method": "r²SCAN", "program": "dft", "energy_above_hull_meV_per_atom": 0, "magnetic_order": "none"}, "notes_on_the_results": {"notes": ["The Born charges, as means over directions and each element's atoms, are 0.91 for Li, 1.79 for Mg and −2.70 for As. A flat surface's strongest phonon polariton, at which the permittivity is −1, lies at 342 cm⁻¹, and most of its motion is that of lines of higher frequency than the one at 250 cm⁻¹."]}, "run_times": {"this_property": ["r²SCAN DFPT Γ-point phonons, permittivity and Born charges with their ground state (3 atoms, 6×6×6 k-mesh, further k-points of its own for the field's response): 10 s on 4 vCPUs (AMD EPYC 9R45)."]}}